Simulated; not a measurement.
{"film": "amorphous SrTiO₃", "guest": "In", "method": "Plane-wave PAW DFT in our DFT code, at Γ, in fixed periodic cells with one added atom of the guest. Many starts were proposed by a learned potential, and r²SCAN found every structure here, with a cutoff of 330 eV, coarse grids and a held total spin. Energies are single points at those structures, with a free spin and the program's search for lower electronic states, in r²SCAN, r²SCAN+rVV10 and PBEsol at 570 eV, and in HSE06 and DD-PBE0 at 510 eV. (The cutoffs are smooth, and the program's warnings quote their upper ends, 10% higher.) Another method may prefer another site, spin or path than r²SCAN's. DD-PBE0 is PBE0 with 1/ε∞ of exact exchange, here 0.26. A full shell with a wide gap was tested for a magnetic state only in r²SCAN. There is no spin–orbit coupling, and no thermal or zero-point term. A cell's highest filled and lowest empty Kohn–Sham levels are given where they lie at the guest, shifted for its images, which can put them outside the gap.", "cells": "The film is modelled by 6 periodic cells, with no surface, which were chosen from 8 for a low energy and a wide gap. First the learned potential PET-MAD-S 1.6 quenched them from the melt at a median rate of about 60 K/ps, with springs to keep hot anions from pairing. r²SCAN, in an earlier build of our DFT code, then aged each by keeping whichever of over 100 local disturbances lowered it, and r²SCAN+rVV10 relaxed it to zero stress. This record uses 2 of them.", "check_against_measurements": "We found no measured energy of solution or charge level to check these against. Ten ions' bonds in silica, two silicate glasses and As₂Se₃ were a mean of 3.7% from those in X-ray absorption, and mostly too long, which missed our mark of 3%. The measured ions have compensating charges nearby, which these lack, and six are in a glass of another composition.", "known_errors": "Cells scatter by a median 0.14 eV, and in 10 trials another seed's first search moved the stablest energy by a mean of 0.15 eV (each about 6% of a typical one), and at worst by 0.65 eV. In cells four times as large, 9 energies at charge +1 moved by a mean of 0.02 eV (about 1%), 16 at +2 by 0.10 eV (2%), and 10 at higher charges by 0.25 eV (5%), and at worst by 0.53 eV. About a tenth of charged sites have a potential that is centred away from the guest, and can be further off. VASP's r²SCAN, at the same structures, differed from 21 energies of solution by a mean of 0.04 eV (1.5%). A search twice as hard found a site over 0.1 eV lower for 16 of 81 charges, and ended that much higher for 3. Real films have rarer and deeper sites, and other defects, than a few small cells do, and their density may differ.", "film_alone": {"atoms_in_a_cell": {"O": 63, "Sr": 21, "Ti": 21}, "density_g_per_cm3": 4.22, "r²SCAN_permittivity_at_Γ_as_a_median_of_three_cells": {"static": 15.32, "optical": 3.8}, "gap_at_Γ_eV": {"r²SCAN": 3.57, "r²SCAN+rVV10": 3.56, "PBEsol": 3.17, "HSE06": 4.8, "DD-PBE0": 5.67}}, "definitions": "An energy of solution is that of moving one atom from its own crystal (tetragonal In, relaxed in each semilocal method on a dense mesh), or from the vacuum, to the lowest site found in a cell. Any electrons go to or from the middle of that method's gap. A real contact sets another Fermi level, and each eV higher adds the charge × 1 eV, so a negative energy needn't mean that the metal dissolves. A charge is the whole cell's, and needn't be the guest's oxidation state. Its images are corrected by Kumagai and Oba's scheme. Charges from 0 to +3 were tried. A learned potential relaxed over 100 starts in a cell, in its voids and its bonds, and at each charge r²SCAN relaxed the lowest few and some others. In cell 1 r²SCAN also started from low sites found there for Ag, Mo and Au. In cell 2 r²SCAN also started from low sites found there for Ni, Rh and La. The guest replaces no atom, so a slow reaction with the film could end lower. A charge has values only if r²SCAN leaves no loose electron, hole or spin in the film in at least half of the cells, though the film's own bonds may take up or give a pair of electrons. A level under 0 or over the gap lies in a band. Two of the film's atoms count as bonded up to 0.33 Å over their covalent radii's sum, unless both are Si, Ge, B or P and they share two or more N, O or C neighbours. A bond is listed as broken or made only if their distance also changes by over 0.5 Å, and a metal's contacts with metals, Si or Ge aren't listed.", "stablest_charge_at_mid-gap": {"r²SCAN": "+3", "r²SCAN+rVV10": "+3", "PBEsol": "+3", "HSE06": "+3", "DD-PBE0": "+3"}, "references'_moments_μB": {"the_free_atom": 1.0}, "mean_charge_levels_over_the_valence_edge_eV": {"r²SCAN": {"+3/+1": 2.18}, "r²SCAN+rVV10": {"+3/+1": 2.16}, "PBEsol": {"+3/+1": 1.8}, "HSE06": {"+3/+1": 2.92}, "DD-PBE0": {"+3/+1": 3.37}}, "methods_agree_on": {"the_stablest_charge": true, "the_sign_from_its_crystal": true, "the_sign_from_the_free_atom": true}, "by_charge": {"+1": {"mean_from_its_crystal_eV": {"r²SCAN": 0.22, "r²SCAN+rVV10": 0.02, "PBEsol": 0.34}, "mean_from_the_free_atom_eV": {"r²SCAN": -2.17, "r²SCAN+rVV10": -2.62, "PBEsol": -2.39, "HSE06": -1.86, "DD-PBE0": -1.9}, "r²SCAN_lowest_sites": {"cell 1": {"from_its_crystal_eV": 0.02, "the_same_in_VASP_6.6.1_eV": 0.03, "charge_correction_in_that_eV": 0.05, "film's_bonds_changed": {"broken": {"Sr–O": 3}, "made": {"Sr–O": 4}}, "neighbours_Å": "O 2.20, O 2.29, O 2.50, Ti 3.47, Sr 3.72", "guest's_Bader_charge_e": 0.73, "cell's_moment_μB": 0, "highest_filled_level": {"over_the_film's_valence_edge_eV": 1.04, "share_on_the_guest": 0.46}, "atoms_within_3.6_Å_of_the_guest_xyz": "O 1.36 -1.70 0.33; O -0.55 -0.14 2.23; O -2.26 -0.67 -0.83; O -0.55 -2.20 -2.32; Sr 0.47 2.21 2.41; Ti -1.89 -0.79 -2.63; O 2.28 -0.09 -2.43; Sr -2.59 1.91 -0.88; O -0.34 0.06 -3.41; Ti 1.06 -1.26 -3.05; Sr 1.99 -1.08 2.73; O -1.64 2.91 1.26"}, "cell 2": {"from_its_crystal_eV": 0.43, "charge_correction_in_that_eV": 0.07, "film's_bonds_changed": {"made": {"Sr–O": 1}}, "neighbours_Å": "O 2.15, O 2.24, O 2.68, Sr 3.25, Sr 3.32", "guest's_Bader_charge_e": 0.77, "cell's_moment_μB": 0, "highest_filled_level": {"over_the_film's_valence_edge_eV": 1.12, "share_on_the_guest": 0.42}, "atoms_within_3.6_Å_of_the_guest_xyz": "O -0.15 -0.43 2.10; O 2.19 -0.46 -0.08; O 0.58 -2.53 -0.67; O -1.73 2.06 1.19; Ti 2.39 0.53 -1.67; O 1.88 2.15 -0.89; O -2.23 -1.23 -1.72; Sr -3.23 0.03 0.34; Ti -1.14 1.22 2.83; Sr -0.11 -1.52 -2.95; O -2.32 1.89 -1.56; Ti 2.41 -2.34 -0.49; Sr 0.19 -2.88 1.83; O 1.30 0.58 -3.13; O 0.55 2.00 2.85"}}}, "+2": {"mean_from_its_crystal_eV": {"r²SCAN": 0.36, "r²SCAN+rVV10": 0.16, "PBEsol": 0.67}, "mean_from_the_free_atom_eV": {"r²SCAN": -2.04, "r²SCAN+rVV10": -2.49, "PBEsol": -2.06, "HSE06": -1.8, "DD-PBE0": -1.85}, "r²SCAN_lowest_sites": {"cell 1": {"from_its_crystal_eV": -0.01, "the_same_in_VASP_6.6.1_eV": 0.03, "charge_correction_in_that_eV": 0.29, "film's_bonds_changed": {"broken": {"Sr–O": 8}, "made": {"Sr–O": 6}}, "neighbours_Å": "O 2.16, O 2.19, O 2.22, O 2.24", "guest's_Bader_charge_e": 1.29, "cell's_moment_μB": 1.0, "guest's_Hirshfeld_moment_μB": 0.44, "highest_filled_level": {"over_the_film's_valence_edge_eV": 1.31, "share_on_the_guest": 0.44}, "lowest_empty_level": {"over_the_film's_valence_edge_eV": 2.57, "share_on_the_guest": 0.41}, "atoms_within_3.6_Å_of_the_guest_xyz": "O 1.69 -1.24 0.54; O -0.34 0.40 2.12; O -0.12 -1.33 -1.77; O -2.08 0.03 -0.85; Ti -1.64 -0.26 -2.70; Ti 1.40 -0.84 -3.01; O 2.40 0.50 -2.42; Ti 1.80 -2.95 -0.21; Sr -2.30 2.46 -0.94; Ti -0.96 -0.89 3.29"}, "cell 2": {"from_its_crystal_eV": 0.72, "charge_correction_in_that_eV": 0.35, "film's_bonds_changed": {"broken": {"Ti–O": 1}, "made": {"Sr–O": 1}}, "neighbours_Å": "O 2.08, O 2.17, O 2.23, O 2.67, Sr 3.34", "guest's_Bader_charge_e": 1.28, "cell's_moment_μB": 1.0, "guest's_Hirshfeld_moment_μB": 0.45, "highest_filled_level": {"over_the_film's_valence_edge_eV": 0.87, "share_on_the_guest": 0.41}, "lowest_empty_level": {"over_the_film's_valence_edge_eV": 1.95, "share_on_the_guest": 0.41}, "atoms_within_3.6_Å_of_the_guest_xyz": "O -0.21 -0.22 2.05; O 2.16 -0.09 -0.11; O 0.57 -2.08 -0.56; O -2.02 -0.87 -1.51; O -1.71 2.30 1.19; Ti 2.46 0.88 -1.68; O 1.89 2.47 -0.89; Ti 2.50 -2.01 -0.45; Sr -0.03 -1.28 -3.02; Sr 0.28 -2.67 1.93; Sr -3.29 0.34 0.42; Ti -1.15 1.47 2.84; O 1.27 0.84 -3.06; O -2.22 2.14 -1.52"}}}, "+3": {"mean_from_its_crystal_eV": {"r²SCAN+rVV10": -0.74, "PBEsol": -0.09}, "mean_from_the_free_atom_eV": {"r²SCAN+rVV10": -3.39, "PBEsol": -2.82, "HSE06": -2.89, "DD-PBE0": -2.97}, "r²SCAN_lowest_sites": {"cell 1": {"from_its_crystal_eV": -1.3, "the_same_in_VASP_6.6.1_eV": -1.25, "charge_correction_in_that_eV": 0.64, "film's_bonds_changed": {"broken": {"Sr–O": 46, "Ti–O": 17}, "made": {"Sr–O": 41, "Ti–O": 18}}, "neighbours_Å": "O 2.09, O 2.16, O 2.17, O 2.20, O 2.22, O 2.34", "guest's_Bader_charge_e": 1.93, "cell's_moment_μB": 0, "highest_filled_level": {"over_the_film's_valence_edge_eV": -0.47, "share_on_the_guest": 0.01}, "atoms_within_3.6_Å_of_the_guest_xyz": "O -1.62 0.52 -1.21; O 0.38 -1.88 -0.99; O -1.42 -1.09 1.23; O 1.28 0.21 1.77; O 1.67 0.60 -1.34; O 0.43 2.29 0.24; Ti 1.22 2.02 2.00; Sr -1.90 -1.80 -1.83; Ti 1.49 2.44 -1.44; Sr -1.98 2.56 0.15; Sr 3.46 -0.31 0.11"}, "cell 2": {"charge_correction_in_that_eV": 0.82, "film's_bonds_changed": {"made": {"Sr–O": 1}}, "neighbours_Å": "O 2.06, O 2.10, O 2.11, O 2.12, O 2.16", "guest's_Bader_charge_e": 1.88, "cell's_moment_μB": 0, "atoms_within_3.6_Å_of_the_guest_xyz": "O 0.43 -1.48 -1.38; O -1.34 -1.20 1.08; O 0.58 1.13 -1.68; O 1.50 -0.62 1.37; O -0.58 1.25 1.66; Ti 0.08 -0.90 2.69; Ti 1.18 -0.43 -2.74; Ti -2.41 0.38 1.81; O -2.92 1.21 0.19; Sr -0.47 3.26 0.17"}}}}, "charges_with_no_value": {"0": "In r²SCAN an electron lies in the film, away from the guest, in most or all of the cells."}, "run_times": ["relaxations with a learned potential, and not DFT, 16 runs (106 atoms): 3 to 16 s each on one shared H100.", "relaxations at each charge, in r²SCAN at the searches' cutoff, in our DFT code, 2 runs (106 atoms): 72 to 78 s each on one H100.", "relaxations at each charge, in r²SCAN at the searches' cutoff, in our DFT code, 7 runs (106 atoms): 207 to 549 s each on 4 vCPUs (AMD EPYC 9755).", "relaxations of the film with the guest taken out, in r²SCAN at the searches' cutoff, in our DFT code, 4 runs (105 atoms): 245 to 765 s each on 4 vCPUs (AMD EPYC 9755).", "single points in r²SCAN, then r²SCAN+rVV10, then PBEsol, with the search for lower states, in our DFT code, 8 runs (105 to 106 atoms): 117 to 460 s each on 8 vCPUs (AMD EPYC, AMD EPYC 9755).", "single points in HSE06, then DD-PBE0, with the search for lower states, in our DFT code, 2 runs (105 atoms): 17 to 21 s each on one H200.", "single points in r²SCAN, with the search for lower states, in our DFT code, 2 runs (105 atoms): 110 to 176 s each on 8 vCPUs (AMD EPYC 9755).", "single points in HSE06, then DD-PBE0, with the search for lower states, in our DFT code, 6 runs (106 atoms): 23 to 38 s each on one H100.", "the free atom in r²SCAN, in our DFT code (1 atoms): 252 s on 8 vCPUs (AMD EPYC).", "the free atom in r²SCAN+rVV10, in our DFT code (1 atoms): 210 s on 8 vCPUs (AMD EPYC).", "the free atom in PBEsol, in our DFT code (1 atoms): 164 s on 8 vCPUs (AMD EPYC).", "the free atom in HSE06, in our DFT code (1 atoms): 143 s on 8 vCPUs (AMD EPYC).", "the free atom in DD-PBE0, in our DFT code (1 atoms): 288 s on 8 vCPUs (Intel Xeon).", "the guest's own crystal, relaxed in r²SCAN, in our DFT code (1 atoms): 46 s on 8 vCPUs (AMD EPYC).", "the guest's own crystal, relaxed in r²SCAN+rVV10, in our DFT code (1 atoms): 32 s on 8 vCPUs (AMD EPYC).", "the guest's own crystal, relaxed in PBEsol, in our DFT code (1 atoms): 26 s on 8 vCPUs (AMD EPYC)."]}